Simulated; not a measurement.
{"formula": "Ba2BiInSe5", "space_group": "Cmc2_1", "property": "relaxed structure and ground state", "method": {"name": "PBE", "program": "dft", "in_general": "The crystal is relaxed with density functional theory in a plane-wave PAW code, using PBE, a GGA functional, with spin. DFT starts from a learned potential's guess (PET-MAD or PET-OMat) where that lies near the starting structure, and from the starting structure too where the guess goes far. A few collinear magnetic orders are tried wherever a moment survives, and the relaxation keeps the starting symmetry unless such an order lowers it. All this is at 0 K, for perfectly ordered crystals, without zero-point energy, spin–orbit coupling, a Hubbard U or long-range dispersion forces.", "caveats": ["Spin–orbit coupling, which is left out, may narrow or close this gap. In our tests on 266 insulators with bismuth, pooled over methods from PBE and r²SCAN to hybrids and G₀W₀, it took 0.45 eV off the gap in the median, and up to 1.7."]}, "structure": {"cell": {"a": 4.363, "b": 19.42, "c": 13.382}, "sites": [["Ba", "4a", 0, 0.1135, 0], ["Ba", "4a", 0, 0.128, 0.3716], ["Bi", "4a", 0, 0.2161, 0.6604], ["In", "4a", 0, 0.4409, 0.2416], ["Se", "4a", 0, 0.0464, 0.6288], ["Se", "4a", 0, 0.2834, 0.0141], ["Se", "4a", 0, 0.3126, 0.3168], ["Se", "4a", 0, 0.3576, 0.6831], ["Se", "4a", 0, 0.4965, 0.9114]], "relaxed_in": "PBE", "starting_structure": "a measured one from the Crystallography Open Database", "before_relaxation": {"space_group": "Cmc2_1", "cell": {"a": 4.328, "b": 19.117, "c": 13.181}, "sites": [["Ba", "4a", 0, 0.1128, 0], ["Ba", "4a", 0, 0.1284, 0.3758], ["Bi", "4a", 0, 0.218, 0.6638], ["In", "4a", 0, 0.4408, 0.2426], ["Se", "4a", 0, 0.0444, 0.6325], ["Se", "4a", 0, 0.2837, 0.0185], ["Se", "4a", 0, 0.3123, 0.321], ["Se", "4a", 0, 0.3587, 0.6855], ["Se", "4a", 0, 0.4965, 0.9127]]}}, "values": {"volume_Å3_per_atom": 31.49, "density_g_per_cm3": 5.82, "formation_energy_eV_per_atom": -1.235, "band_gap_eV": 1.05, "least_direct_gap_eV": 1.23, "magnetic_order": "none"}, "measured": ["Measured at an unlisted temperature: a = 4.328 Å, b = 19.117 Å and c = 13.181 Å (Lin et al., Journal of Materials Chemistry, 2012; COD 7215114). The relaxed volume is 4.0% larger. In the measured cell, the relaxed fractional coordinates put every atom within 0.04 Å of its measured place."], "notes_on_the_results": {"notes": ["Relaxed Ba₂BiInSe₅: space group Cmc2_1, 18 atoms in the primitive cell, 31.49 Å³ per atom, 5.82 g/cm³", "Neighbours: Ba1 and Ba2 have 8 Se at 3.30 to 3.79 Å. Bi has 6 Se at 2.76 to 3.32 Å [BiSe₆ octahedron, uneven bonds, angles 85 to 96°]. In has 4 Se (1 at 2.58, 2 at 2.66 and 1 at 2.69 Å) [InSe₄ tetrahedron, angles 96 to 117°]. Se1 has 2 In at 2.66 Å (110° apart), 1 Bi at 3.32 Å and 2 Ba at 3.55 and 3.79 Å. Se2 has 2 Bi at 2.93 Å (96° apart) and 3 Ba (1 at 3.30 and 2 at 3.37 Å). Se3 has 1 In at 2.69 Å, 2 Bi at 3.07 Å and 3 Ba (2 at 3.58 and 1 at 3.66 Å). Se4 has 1 Bi at 2.76 Å and 4 Ba (2 at 3.33 and 2 at 3.35 Å). Se5 has 1 In at 2.58 Å and 4 Ba (2 at 3.30 and 2 at 3.37 Å). The shortest Bi–In distance is 3.90 Å.", "Formation energy: −1.235 eV per atom, from bcc Ba (space group Im-3m), rhombohedral Bi (space group R-3m), tetragonal In (space group I4/mmm) and trigonal Se (space group P3_121).", "Magnetism: no moments survive from a start with parallel spins.", "Band gap (PBE): 1.05 eV, indirect, from a point near k = (0.26, 0.97, 0) to Γ. The least direct gap is 1.23 eV, at Γ. Spin–orbit coupling, which is left out, may narrow or close this gap. In our tests on 266 insulators with bismuth, pooled over methods from PBE and r²SCAN to hybrids and G₀W₀, it took 0.45 eV off the gap in the median, and up to 1.7. Here k is in the reciprocal axes of the conventional cell."]}, "run_times": {"this_calculation": ["PBE single point, 2 runs (18 atoms): 35 s (20 k-points, spin-polarised) and 94 s (80 k-points) on 4 vCPUs.", "PBE relaxation (18 atoms, 20 k-points, 7 steps): 98 s on 4 vCPUs (Intel Xeon).", "PBE single point with band energies (18 atoms, 20 k-points, bands at 54 k-points): 29 s on 16 vCPUs (AMD EPYC).", "PBE single point with band energies, 2 runs (18 atoms, 20 k-points): 42 s (bands at 19 k-points) and 50 s (bands at 14 k-points) on 4 vCPUs.", "Together these used 29 vCPU-minutes."]}}